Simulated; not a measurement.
{"formula": "C19H14Au2Cl2NP", "space_group": "P-1", "property": "Bader charges", "method": {"name": "r²SCAN+rVV10, with Bader's analysis of the density", "program": "our DFT code", "known_error": "In our tests on over 100 crystals, our DFT code's and VASP's mean charges of an element differed by 0.01 e in the median, and by about 0.3 e at most, in perchlorates, where our DFT code's match a calculation with all the electrons."}, "notes": ["Sites are numbered by element in the order of the structure's list, and are given only where an element's atoms differ by 0.05 e or more.", "A Bader charge is not an oxidation state: in a salt it's usually smaller, and in an alloy it also counts how the atoms share the space.", "Our own script averages the atoms' charges, and gives any maximum of the density on a bond between two like atoms of a non-metal or metalloid to those atoms.", "The values leave out spin–orbit coupling.", "The remaining notes are on the crystal's structure and ground state.", "In a crystal of molecules, the gap in r²SCAN+rVV10 was typically 35 to 45% narrower than by G₀W₀ in our tests."], "structure": {"cell": {"a": 9.596, "b": 9.648, "c": 10.428, "alpha": 79.21, "beta": 80.53, "gamma": 81.98}, "sites": [["N", "2i", 0.0031, 0.2711, 0.4504], ["H", "2i", 0.0627, 0.0557, 0.1242], ["H", "2i", 0.0943, 0.0696, 0.6284], ["H", "2i", 0.1156, 0.2476, 0.9108], ["H", "2i", 0.1466, 0.532, 0.818], ["H", "2i", 0.1674, 0.0222, 0.8858], ["H", "2i", 0.3082, 0.8934, 0.5909], ["H", "2i", 0.2885, 0.2475, 0.7074], ["H", "2i", 0.3776, 0.6124, 0.8224], ["H", "2i", 0.3753, 0.0838, 0.1833], ["H", "2i", 0.3886, 0.8587, 0.858], ["H", "2i", 0.3927, 0.6448, 0.0958], ["H", "2i", 0.4328, 0.3604, 0.1074], ["H", "2i", 0.4478, 0.9037, 0.3691], ["H", "2i", 0.4671, 0.6935, 0.2975], ["Au", "2i", 0.1285, 0.5436, 0.2068], ["Au", "2i", 0.2518, 0.5127, 0.4809], ["C", "2i", 0.0271, 0.7314, 0.849], ["C", "2i", 0.033, 0.8702, 0.8672], ["C", "2i", 0.0951, 0.6475, 0.5255], ["C", "2i", 0.1202, 0.1747, 0.4277], ["C", "2i", 0.1514, 0.6386, 0.8349], ["C", "2i", 0.1581, 0.0711, 0.5323], ["C", "2i", 0.163, 0.9146, 0.8718], ["C", "2i", 0.1982, 0.1825, 0.3005], ["C", "2i", 0.2237, 0.2688, 0.9108], ["C", "2i", 0.2643, 0.3008, 0.0233], ["C", "2i", 0.2769, 0.9741, 0.5103], ["C", "2i", 0.2816, 0.6843, 0.838], ["C", "2i", 0.2872, 0.8223, 0.8564], ["C", "2i", 0.3152, 0.0822, 0.281], ["C", "2i", 0.321, 0.2698, 0.7957], ["C", "2i", 0.3551, 0.9798, 0.3852], ["C", "2i", 0.4027, 0.3329, 0.0202], ["C", "2i", 0.4584, 0.302, 0.793], ["C", "2i", 0.4996, 0.3318, 0.906], ["P", "2i", 0.14, 0.3214, 0.1704], ["Cl", "2i", 0.1169, 0.7823, 0.2163], ["Cl", "2i", 0.437, 0.3498, 0.428]], "relaxed_in": "r²SCAN+rVV10", "starting_structure": "a measured one from the Crystallography Open Database"}, "values": {"mean_charges_e": {"N": -1.57, "H": 0.07, "Au": 0.22, "C": -0.05, "P": 2.09, "Cl": -0.55}, "charges_of_unlike_sites_e": {"H1": 0.08, "H2": 0.11, "H3": 0.08, "H4": 0.07, "H5": 0.06, "H6": 0.09, "H7": 0.07, "H8": 0.07, "H9": 0.07, "H10": 0.05, "H11": 0.08, "H12": 0.06, "H13": 0.08, "H14": 0.08, "Au1": 0.07, "Au2": 0.38, "C1": -0.7, "C2": -0.04, "C3": 1.0, "C4": 0.43, "C5": -0.03, "C6": 0.0, "C7": -0.02, "C8": -0.6, "C9": -0.05, "C10": -0.7, "C11": -0.01, "C12": -0.03, "C13": -0.03, "C14": 0.0, "C15": -0.04, "C16": 0.0, "C17": -0.05, "C18": -0.03, "C19": -0.03}, "mean_basin_volumes_Å3": {"N": 15.8, "H": 6.3, "Au": 29.9, "C": 11.4, "P": 9.1, "Cl": 32.7}}, "ground_state": {"method": "r²SCAN+rVV10", "program": "our DFT code", "energy_above_hull_meV_per_atom": 233, "magnetic_order": "none"}, "notes_on_the_results": {"notes": ["The basins leave out 2% of the cell, where the density is under 0.001 electrons per bohr³.", "The remaining notes are on the crystal's structure and ground state.", "Its volume ends 6% smaller than in the measured structure from which it began. The calculation leaves out thermal and zero-point expansion."]}, "run_times": {"this_property": ["Our DFT code, r²SCAN+rVV10 single point with Bader charges (78 atoms, 48 k-points): 77 s on 16 vCPUs (Intel Xeon)."]}}